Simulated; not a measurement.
{"formula": "Pd3Au2Sb2", "space_group": "C2/m", "property": "Mössbauer parameters", "of": {"nucleus": "197Au"}, "method": {"name": "r²SCAN", "program": "dft", "known_error": "Those of linear gold(I) were 11 to 38% too small, and those of square-planar gold(III) up to 1.9 mm/s off, most of all where the measured one is near zero."}, "notes": ["Spin–orbit coupling is left out, which can move the gradients at and beside Au and Sb. In our tests it moved some heavy elements' by next to nothing, and Bi's in Bi₂Se₃ by over half."], "structure": {"cell": {"a": 8.37, "b": 4.408, "c": 7.254, "beta": 107.59}, "sites": [["Pd", "2a", 0, 0, 0], ["Pd", "4i", 0.2718, 0, 0.8266], ["Au", "4i", 0.1402, 0, 0.4167], ["Sb", "4i", 0.4181, 0, 0.2164]], "relaxed_in": "r²SCAN", "starting_structure": "a calculated one from the Alexandria database"}, "values": {"sites": {"Au": {"isomer_shift_mm_per_s": null, "quadrupole_splitting_mm_per_s": -0.96, "Vzz_1e21_V_per_m2": -8.68, "asymmetry": 0.53, "Vzz_axis": "towards a neighbouring Pd"}}}, "ground_state": {"method": "r²SCAN", "program": "dft", "energy_above_hull_meV_per_atom": 84, "magnetic_order": "none"}, "notes_on_the_results": {"notes": ["The parameters are for atoms at rest. Velocities are for the γ ray of 77.3 keV. The splitting has the sign of eQVzz, for the ground level's tabulated quadrupole moment Q of +547 mb (Stone, IAEA, INDC(NDS)-0833, 2021).", "At Au the isomer shift comes out as −0.14 mm/s.", "By Löwdin's projections in the DFT code, Au's d orbitals hold 9.74 electrons, and dxy + dx²−y² − (dxz + dyz)/2 − dz² is −0.03, with z along the axis of Vzz. These counts move charge from anions to cations, so they compare only between sites with like neighbours, and to about 0.03 electron. A positive imbalance makes Vzz more positive, but uneven p orbitals, which aren't counted, often outweigh it.", "The isomer shift is against a source in Pt, from the density at the nucleus by a straight line that is fitted to the measured shifts of 12 sites. It misses those by nearly a fifth of their range, so the shift isn't given as a value.", "The remaining notes are on the crystal's structure and ground state.", "The crystal's relaxation began in space group P-1 with 7 atoms in the primitive cell, and ended within 0.03 Å of the higher symmetry of space group C2/m."]}, "run_times": {"this_property": ["r²SCAN single point with electric field gradients (7 atoms, 3,366 k-points): 64 s on 16 vCPUs (Intel Xeon).", "r²SCAN single point with electric field gradients on a coarser k-mesh as a check (7 atoms, 1,680 k-points): 1.7 min on 16 vCPUs (Intel Xeon).", "r²SCAN single point (7 atoms, 792 k-points): 24 s on 16 vCPUs (AMD EPYC).", "Together these used 50 vCPU-minutes."]}}